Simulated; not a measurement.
{"formula": "Hf2ZnSb3", "space_group": "P-4m2", "property": "electric field gradients and quadrupole couplings", "method": {"name": "r²SCAN", "program": "dft", "known_error": "In our tests on 74 crystals, 83 quadrupole couplings of various elements lay typically 10% from the measured ones, and within 25% four times in five, though small ones can be far off."}, "notes": ["The gradients are for atoms at rest. Vzz is the tensor's principal value of largest size. A coupling is the size of eQVzz/h, for the isotope's tabulated quadrupole moment Q (Stone, IAEA, INDC(NDS)-0833, 2021). A site's number counts its element's sites in the structure's order.", "Spin–orbit coupling is left out, which can move the gradients at and beside Hf and Sb. In our tests it moved some heavy elements' by next to nothing, and Bi's in Bi₂Se₃ by over half."], "caution": "Some of these results are doubtful; see the notes after them.", "structure": {"cell": {"a": 3.93, "c": 8.585}, "sites": [["Hf", "2g", 0, 0.5, 0.2653], ["Zn", "1a", 0, 0, 0], ["Sb", "1b", 0.5, 0.5, 0], ["Sb", "2g", 0, 0.5, 0.6244]], "relaxed_in": "r²SCAN", "starting_structure": "a calculated one, made by putting other elements into a structure from the Materials Project or the Crystallography Open Database and relaxing it with the learned potential PET-OMat"}, "values": {"sites": {"Hf": {"Vzz_1e21_V_per_m2": 2.38, "asymmetry": 0.25, "isotope": "177Hf", "quadrupole_coupling_size_MHz": 194, "highest_NQR_line_MHz": 41.2}, "Zn": {"Vzz_1e21_V_per_m2": -1.03, "asymmetry": 0.0, "isotope": "67Zn", "quadrupole_coupling_size_MHz": 3.04, "highest_NQR_line_MHz": 0.911}, "Sb1": {"Vzz_1e21_V_per_m2": -16.2, "asymmetry": 0.0, "Vzz_axis": "along c", "isotope": "121Sb", "quadrupole_coupling_size_MHz": 213, "highest_NQR_line_MHz": 63.8}, "Sb2": {"Vzz_1e21_V_per_m2": 10.4, "asymmetry": 0.53, "Vzz_axis": "along c (towards a neighbouring Hf)", "isotope": "121Sb", "quadrupole_coupling_size_MHz": 137, "highest_NQR_line_MHz": 39.1}}}, "ground_state": {"method": "r²SCAN", "program": "dft", "energy_above_hull_meV_per_atom": 0, "magnetic_order": "none"}, "notes_on_the_results": {"notes": ["By Löwdin's projections, Sb1's p orbital along the axis of Vzz holds 1.30 electrons, and the two across it 1.28 each on average; Sb2's p orbital along the axis of Vzz holds 1.16 electrons, and the two across it 1.21 each on average. These counts move charge from anions to cations, so they compare only between sites with like neighbours, and to about 0.03 electron. In our tests an imbalance of under 0.2 electron followed the gradient poorly.", "At Hf and Zn, a coarser mesh of k-points may change the gradient by up to a quarter, or by 0.04 × 10²¹ V/m² where it is small."]}, "run_times": {"this_property": ["r²SCAN single point with electric field gradients (6 atoms, 3,072 k-points): 20 s on 16 vCPUs (AMD EPYC).", "r²SCAN single point with electric field gradients (6 atoms, 1,440 k-points): 34 s on 4 vCPUs (AMD EPYC).", "r²SCAN single point (6 atoms, 648 k-points): 35 s on 4 vCPUs (AMD EPYC).", "Together these used 9.9 vCPU-minutes."]}}